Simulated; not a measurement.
{"formula": "EuTmCuS3", "space_group": "Cmcm", "property": "electric field gradients and quadrupole couplings", "method": {"name": "r²SCAN", "program": "our DFT code", "known_error": "In our tests on 74 crystals, none a known magnet or with a U, 83 quadrupole couplings lay typically 10% from the measured ones, but small ones can be far off, and in four salts with nearly degenerate d orbitals Fe's Mössbauer splittings were mostly 1.6 to 3 times too large."}, "notes": ["The gradients are for atoms at rest. Vzz is the tensor's principal value of largest size. A coupling is the size of eQVzz/h, for the isotope's tabulated quadrupole moment Q (Stone, IAEA, INDC(NDS)-0833, 2021). A site's number counts its element's sites in the structure's order.", "Spin–orbit coupling is left out, which can move the gradients at and beside Eu. In our tests it moved some heavy elements' by next to nothing, and Bi's in Bi₂Se₃ by over half.", "We haven't compared a gradient at Eu with measurement, so the known error doesn't cover it.", "The gradients are those of the magnetic state, whose order, uneven filling of the orbitals or slight distortion can give a site a gradient or an asymmetry that the structure's symmetry forbids. Where it makes a site's atoms differ, the largest is given. An NQR line leaves out the hyperfine field of that order, which would split it.", "Any hyperfine field from the 4f moments of Tm is left out.", "The remaining notes are on the crystal's structure and ground state.", "Tm is calculated as trivalent, with its 4f electrons held in the core, so their moment and levels are left out. Its PAW file is pslibrary's, regenerated with an added f projector that was set by agreement with VASP.", "r²SCAN can make the volume of a compound of divalent Eu 5% too small. Tm's empty 4f level may really lie below the conduction band, and narrow the gap.", "r²SCAN puts europium's filled 4f states too high, so the real gap may be much wider than r²SCAN's.", "r²SCAN can choose the wrong magnetic order, or give one to a crystal that really has none."], "caution": "Some of these results are doubtful; see the notes after them.", "values": {"sites": {"Eu": {"Vzz_1e21_V_per_m2": -5.2, "asymmetry": 0.96, "isotope": "151Eu", "quadrupole_coupling_size_MHz": 114, "highest_NQR_line_MHz": 30.2}, "Tm": {"Vzz_1e21_V_per_m2": null}, "Cu": {"Vzz_1e21_V_per_m2": 1.22, "asymmetry": 0.76, "Vzz_axis": "along a", "isotope": "63Cu", "quadrupole_coupling_size_MHz": 6.49, "highest_NQR_line_MHz": 3.54}, "S1": {"Vzz_1e21_V_per_m2": -3.93, "asymmetry": 0.94, "isotope": "33S", "quadrupole_coupling_size_MHz": 6.59, "highest_NQR_line_MHz": 3.74}, "S2": {"Vzz_1e21_V_per_m2": 4.13, "asymmetry": 0.01, "isotope": "33S", "quadrupole_coupling_size_MHz": 6.94, "highest_NQR_line_MHz": 3.47}}}, "structure": {"cell": {"a": 3.875, "b": 12.784, "c": 10.035}, "sites": [["Eu", "4c", 0, 0.2502, 0.25], ["Tm", "4a", 0, 0, 0], ["Cu", "4c", 0, 0.5265, 0.25], ["S", "4c", 0, 0.9222, 0.25], ["S", "8f", 0, 0.3627, 0.568]], "relaxed_in": "r²SCAN", "starting_structure": "a calculated one from the Materials Project"}, "ground_state": {"method": "r²SCAN", "program": "our DFT code", "energy_above_hull_meV_per_atom": 0, "magnetic_order_without_the_4f_moments_of_Tm": "ferromagnetic", "kind_of_order_is_decided_in_this_method": false}, "notes_on_the_results": {"notes": ["In 10²¹ V/m², Vzz comes out as −2.69 (asymmetry 0.64) at Tm. That isn't given as a value, since the 4f electrons are frozen as a round shell, which leaves out their own gradient.", "By Löwdin's projections, Cu's d orbitals hold 9.76 electrons, and dxy + dx²−y² − (dxz + dyz)/2 − dz² is −0.01, with z along the axis of Vzz. These counts move charge from anions to cations, so they compare only between sites with like neighbours, and to about 0.03 electron. A positive imbalance makes Vzz more positive, but uneven p orbitals, which aren't counted, often outweigh it.", "Where the asymmetry is near 1, Vzz's sign and axis say little.", "The remaining notes are on the crystal's structure and ground state.", "The magnetic order is undecided, since the lowest states are too close to rank with confidence."]}, "run_times": {"this_property": ["Our DFT code, r²SCAN single point with electric field gradients (12 atoms, 160 k-points, spin-polarised): 69 s on 4 vCPUs (AMD EPYC).", "Our DFT code, r²SCAN single point (12 atoms, 160 k-points, spin-polarised): 84 s on 4 vCPUs (AMD EPYC).", "Together these used 10 vCPU-minutes."]}}